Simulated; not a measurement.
{"formula": "CaYGa2", "space_group": "Amm2", "property": "Bader charges", "method": {"name": "r²SCAN, with Bader's analysis of the density", "program": "our DFT code", "known_error": "In our tests on over 100 crystals, our DFT code's and VASP's mean charges of an element differed by 0.01 e in the median, and by about 0.3 e at most, in perchlorates, where our DFT code's match a calculation with all the electrons."}, "notes": ["Sites are numbered by element in the order of the structure's list, and are given only where an element's atoms differ by 0.05 e or more.", "A Bader charge is not an oxidation state: in a salt it's usually smaller, and in an alloy it also counts how the atoms share the space.", "Our own script averages the atoms' charges, and gives any maximum of the density on a bond between two like atoms of a non-metal or metalloid to those atoms.", "Electrons between the atoms, as in an electride, count as an atom's unless the density has a maximum there."], "structure": {"cell": {"a": 4.156, "b": 4.341, "c": 11.03}, "sites": [["Ca", "2a", 0, 0, 0], ["Y", "2b", 0.5, 0, 0.2785], ["Ga", "2a", 0, 0, 0.7152], ["Ga", "2b", 0.5, 0, 0.5728]], "relaxed_in": "r²SCAN", "starting_structure": "a calculated one from the Open Quantum Materials Database"}, "values": {"mean_charges_e": {"Ca": 1.35, "Y": 1.57, "Ga": -1.46}, "charges_of_unlike_sites_e": {"Ga1": -1.53, "Ga2": -1.39}, "mean_basin_volumes_Å3": {"Ca": 15.1, "Y": 19.2, "Ga": 32.6}}, "ground_state": {"method": "r²SCAN", "program": "our DFT code", "energy_above_hull_meV_per_atom": 23, "magnetic_order": "none"}, "run_times": {"this_property": ["Our DFT code, r²SCAN single point with Bader charges (4 atoms, 2,048 k-points): 45 s on 4 vCPUs (AMD EPYC)."]}}